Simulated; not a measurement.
{"formula": "CaHfSb", "space_group": "P4/nmm", "property": "orbital make-up of the electronic states", "method": {"name": "r²SCAN+rVV10, with Löwdin's projections of the states", "program": "our DFT code", "known_error": "In our tests on 61 crystals, our DFT code and VASP agreed within 0.05 eV on a centre and 1 point on a share nine times in ten, but another choice of orbitals often changes a share by 10 to 60% of itself, and typically moves a centre by 0.1 eV, or by 0.3 for an early metal's d and 0.7 for a metal's p."}, "notes": ["Our DFT code projects the states on free atoms' orbitals, made orthogonal by Löwdin's method, and our own script averages over energy, so counts and shares are approximate.", "A shell's centre is the mean energy of the middle 80% of its filled states, over all its element's atoms, and its marks are the means around their 10% and 90% points. Its count includes its share of the bonds, so a formally empty shell has one too.", "Energies are from the Fermi level, and states are counted down to −17 eV. A shell may have gaps between its marks, so its centre is a mean and needn't be a level. Weight in a distant band can pull a mark far out, and the centre too.", "Densities of states are of both spins, and are converged to about 5%, except beside narrow peaks and in dips. Those at the Fermi level are averaged over about 0.1 eV, so beside a steep edge they take in its tail.", "The rest of the states lies in shells that aren't named, such as most elements' outer s, or in no orbital, as between the atoms. Most metals' empty p shells aren't projected on, so their neighbours' counts and shares take in part of that weight.", "The empty d shell of Ca is projected on for the shares, and not for the counts.", "The d shell of Ca is wide enough to take in part of the neighbours' states, so its weight at the Fermi level can be too high.", "These states are calculated without spin–orbit coupling, which would split Hf 5d and Sb 5p."], "structure": {"origin_choice": 2, "cell": {"a": 4.326, "c": 8.288}, "sites": [["Ca", "2c", 0.25, 0.25, 0.3437], ["Hf", "2a", 0.75, 0.25, 0], ["Sb", "2c", 0.25, 0.25, 0.7424]], "relaxed_in": "r²SCAN+rVV10", "starting_structure": "a calculated one from the Alexandria database"}, "values": {"filled_shells": {"Hf 5d": {"electrons_per_atom": 3.3, "centre_eV": -1.48, "lower_mark_eV": -5.0, "upper_mark_eV": -0.3}, "Sb 5s": {"electrons_per_atom": 1.6, "centre_eV": -9.89, "lower_mark_eV": -10.4, "upper_mark_eV": -7.9}, "Sb 5p": {"electrons_per_atom": 4.3, "centre_eV": -3.1, "lower_mark_eV": -4.6, "upper_mark_eV": -1.5}}, "states_at_the_fermi_level_per_eV_per_atom": 0.29, "mean_states_per_eV_per_atom_in_ranges_from_the_fermi_level": {"−1.5 to 0 eV": 0.67, "−0.3 to 0 eV": 0.42, "0 to 0.3 eV": 0.26, "0 to 1.5 eV": 0.56}, "shares_at_the_fermi_level_percent": {"Hf 5d": 74, "Ca 3d": 12, "Sb 5p": 5, "the rest": 9}, "states_at_the_fermi_level_per_eV_per_atom_of_its_element": {"Ca 3d": 0.1, "Hf 5d": 0.64, "Sb 5s": 0.004, "Sb 5p": 0.041}}, "ground_state": {"method": "r²SCAN+rVV10", "program": "our DFT code", "energy_above_hull_meV_per_atom": 75, "magnetic_order": "none"}, "notes_on_the_results": {"notes": ["Within 1.5 eV of the Fermi level the density of states, per eV and atom and averaged over about 0.1 eV, is highest (1.79) at −0.70 eV. It stays above half of that from −0.93 to −0.53 eV. Within 1.5 eV of the Fermi level it is lowest (0.071) at −1.35 eV."]}, "run_times": {"this_property": ["Our DFT code, r²SCAN+rVV10 single point with density of states, 2 runs (6 atoms, 320 k-points, 1,800-point k-mesh for the density of states): 12 to 15 s each on 16 vCPUs (AMD EPYC).", "Of these, the runs added for the analysis of the shells (methods run: r²SCAN+rVV10) used 4.0 vCPU-minutes.", "Of these, the runs added for the analysis of the Fermi level (methods run: r²SCAN+rVV10) used 3.2 vCPU-minutes.", "A calculation may also rest on runs that weren't added for it."]}}